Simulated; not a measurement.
{"formula": "HoIr", "space_group": "Pm-3m", "property": "relaxed structure and ground state", "method": {"name": "r²SCAN+D3", "program": "our DFT code", "in_general": "The crystal is relaxed with density functional theory in our DFT code, a plane-wave PAW code, using r²SCAN+D3, with spin. That is r²SCAN, a meta-GGA functional, with the D3(BJ) correction for dispersion forces. DFT starts from a learned potential's guess (PET-MAD or PET-OMat) where that lies near the starting structure, and from the starting structure too where the guess goes far. A few collinear magnetic orders are tried wherever a moment survives, and the relaxation keeps the starting symmetry unless such an order lowers it. All this is at 0 K, for perfectly ordered crystals, without zero-point energy, spin–orbit coupling or a Hubbard U. D3 adds an attraction between pairs of atoms, whose strength goes by their elements and their numbers of neighbours. It is used with Becke–Johnson damping and without its three-body term. D4 has one, but its pair terms differ too, since they depend on charges and have other fitted numbers. In the binding between layers, chains or molecules, that difference outweighed the triples in about half of 38 crystals that we compared. For some elements the pairs' strength can change abruptly with the number of neighbours, which put steps of up to 75 meV per atom in the energies of their measured crystals as we scaled the cells. Such steps turned up with Cr, Mn, Fe, Co, Ni, Ge, Mo, Tc, Ru, Pd, In, Sn, W, Re, Tl and Pb, though seldom with some of them.", "caveats": ["Holding 4f in the core leaves false steps in formation energy. Beyond La's own error against measurement, our sesquioxides in plain r²SCAN are bound too weakly by 0.4 eV for each Pr, 0.25 for Nd and 0.1 for Sm, and too strongly by up to 0.1 for Tb to Er and 0.2 for Tm.", "The steps are smaller in alloys. The energy above competing phases mostly cancels these steps. A frozen 4f shell overstates the lanthanides' contraction. In our r²SCAN tests against measured cells, insulators' volumes were typically 2% too large with Pr or Nd and 1 to 2% too small with Dy to Tm, against 0.5% too large with Y, La or Lu.", "Our PAW files hold the 4f electrons of Ho in the core, as those of a trivalent ion, so its 4f moments and levels are left out unless a method treats that shell by name."]}, "notes": ["Ho is calculated as trivalent, with its 4f electrons held in the core, so their moment and levels are left out. Its PAW file is pslibrary's, regenerated by Quantum ESPRESSO 7.5's atomic code with an added f projector that was set by agreement with VASP.", "Holding 4f in the core leaves false steps in formation energy. Beyond La's own error against measurement, our sesquioxides in plain r²SCAN are bound too weakly by 0.4 eV for each Pr, 0.25 for Nd and 0.1 for Sm, and too strongly by up to 0.1 for Tb to Er and 0.2 for Tm. Gd's and Lu's, with 4f in the valence, are 0.15 and 0.2 too weak on that scale. The steps are smaller in alloys. The energy above competing phases mostly cancels these steps. A frozen 4f shell overstates the lanthanides' contraction. In our r²SCAN tests against measured cells, insulators' volumes were typically 2% too large with Pr or Nd and 1 to 2% too small with Dy to Tm, against 0.5% too large with Y, La or Lu."], "values": {"volume_Å3_per_atom": 19.14, "density_g_per_cm3": 15.49, "formation_energy_eV_per_atom": -0.968, "band_gap_eV": 0.0, "magnetic_order_without_4f_moments": "antiferromagnetic", "net_spin_moment_without_4f_moments_μB_per_formula_unit": 0.0, "largest_atomic_spin_moment_without_4f_moments_μB": 0.18}, "structure": {"cell": {"a": 3.37}, "sites": [["Ho", "1a", 0, 0, 0], ["Ir", "1b", 0.5, 0.5, 0.5]], "relaxed_in": "r²SCAN+D3", "starting_structure": "a measured one from the Crystallography Open Database", "before_relaxation": {"space_group": "Pm-3m", "cell": {"a": 3.383}, "sites": [["Ho", "1a", 0, 0, 0], ["Ir", "1b", 0.5, 0.5, 0.5]]}}, "measured": ["Measured at an unlisted temperature: a = 3.383 Å (Acta Crystallographica 18, 837, 1965; COD 2310186). The relaxed volume is 1.1% smaller."], "notes_on_the_results": {"notes": ["Relaxed HoIr: space group Pm-3m, 2 atoms in the primitive cell, 19.14 Å³ per atom, 15.49 g/cm³", "Neighbours: Ho has 8 Ir at 2.92 Å and 6 Ho at 3.37 Å. Ir has 8 Ho at 2.92 Å and 6 Ir at 3.37 Å.", "Formation energy: −0.968 eV per atom, from hcp Ho (space group P6_3/mmc, with weak ferromagnetic 5d moments in r²SCAN+D3) and fcc Ir (space group Fm-3m).", "Magnetism: undecided, since the lowest states are too close to rank with confidence. The results here are for one of them, which is antiferromagnetic, with no net moment. Spins are opposed in 1/3 of the Ir–Ir pairs at 3.37 Å and in 2/3 at 4.77 Å. The spins form alternating (100) layers, 3.4 Å apart. The moments within atomic spheres, whose radii are about 0.4 of each atom's shortest bond and so grow with it, are Ir ±0.18 μB. DFT often gives a metal weak moments that the real one lacks, so these may not be real. Ho's 4f moment is left out, since its 4f electrons are held in the core.", "This is the lowest state found from five collinear starts. On the structure relaxed from parallel spins, rougher runs with fewer k-points give the states these energies in meV per Ir, by the share of Ir–Ir pairs that are opposed: this order (1/3 at 3.37 Å), −0.8; parallel, 0; no moments, +6.4. With each relaxed and with the full k-points, this state lies 2.7 meV per Ir below parallel spins.", "This order strains the crystal by up to 1.1%, which is averaged out in the structure above.", "Band gap (r²SCAN+D3): none, as the valence and conduction bands overlap, by at least 0.43 eV. The density of states at the Fermi level, averaged over about 0.1 eV, is 0.28 per eV per atom."]}, "run_times": {"this_calculation": ["Our DFT code, r²SCAN+D3 single point, 8 runs: from 3 s (2 atoms, 256 k-points, spin-polarised) to 8 s (4 atoms, 1,024 k-points, spin-polarised, light settings) on 4 vCPUs (AMD EPYC), summing to 43 s.", "Our DFT code, r²SCAN+D3 relaxation, 4 runs (spin-polarised): from 8 s (2 atoms, 2,916 k-points, 5 steps) to 16 s (4 atoms, 486 k-points, 8 steps) on 4 vCPUs (AMD EPYC), summing to 44 s.", "Our DFT code, r²SCAN+D3 relaxation (4 atoms, 2,744 k-points, spin-polarised, 5 steps): 16 s on 16 vCPUs (Intel Xeon).", "Our DFT code, r²SCAN+D3 single point (4 atoms, 686 k-points, spin-polarised, light settings): 7 s on 4 vCPUs (AMD EPYC).", "Our DFT code, r²SCAN+D3 single point with band energies, 2 runs (4 atoms, 2,744 k-points, spin-polarised): 14 s (bands at 812 k-points) and 25 s (bands at 270 k-points) on 16 vCPUs.", "Our DFT code, r²SCAN+D3 single point with band energies, 2 runs (4 atoms, 2,744 k-points, spin-polarised): 18 s (bands at 58 k-points) and 19 s (bands at 37 k-points) on 4 vCPUs (AMD EPYC).", "s-dftd3, D3 dispersion energies at several volumes (2 atoms): 1 s on 4 vCPUs (AMD EPYC).", "Together these used 23 vCPU-minutes."]}}